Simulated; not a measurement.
{"formula": "Fe3Al", "space_group": "I4/mmm", "property": "plasma frequency and Fermi velocity", "method": {"name": "r²SCAN", "program": "The DFT code and BoltzTraP2 26.3.1", "known_error": "In our tests on 28 metals, its plasma frequencies missed the measured ones by 13% in the median and were mostly too high, most of all in the magnets Fe and FeSn, at 1.7 and 2.6 times the measured."}, "notes": ["BoltzTraP2 interpolated the bands from 405 irreducible k-points. The sums over the Fermi surface are at 300 K, without spin–orbit coupling. The plasma frequency is Drude's, unscreened. All electrons are taken to have one mean free path λ, which isn't calculated. Correlations that make electrons heavier are left out.", "These are the figures of the magnetic order that is given, and can change much with that order.", "The remaining notes are on the crystal's structure and ground state.", "r²SCAN puts the magnetic metals Cr, Fe and Co too low in energy beside many of their compounds, so one that has been made can seem unstable, most of all where that element is among its competing phases.", "r²SCAN can give a metal moments that are too large, or that the real one lacks, and can choose the wrong order."], "caution": "The crystal's structure or ground state is in some doubt; see the notes after the results.", "structure": {"cell": {"a": 3.896, "c": 6.393}, "sites": [["Fe", "2a", 0, 0, 0], ["Fe", "4d", 0, 0.5, 0.25], ["Al", "2b", 0, 0, 0.5]], "relaxed_in": "r²SCAN", "starting_structure": "a calculated one from the Open Quantum Materials Database"}, "values": {"plasma_frequency_eV": 6.2, "rms_fermi_velocity_1e5_m_per_s": 5.82, "resistivity_times_mean_free_path_1e-16_ohm_m2": 9.07, "lowest_plasma_frequency_eV": 6.15, "highest_plasma_frequency_eV": 6.3, "resistivity_times_mean_free_path_along_best_axis_1e-16_ohm_m2": 8.67, "resistivity_times_mean_free_path_along_worst_axis_1e-16_ohm_m2": 9.98, "spin_polarisation_of_current_percent": 72}, "ground_state": {"method": "r²SCAN", "program": "dft", "energy_above_hull_meV_per_atom": 30, "magnetic_order": "ferromagnetic"}, "notes_on_the_results": {"notes": ["The plasma frequency is 6.15 eV in the ab plane and 6.30 along c, with a root mean square of 6.20.", "The resistivity times λ is 8.67 × 10⁻¹⁶ Ω m² in the ab plane and 9.98 along c, with a harmonic mean of 9.07.", "The mean plasma frequency is 5.75 eV for the majority spin and 2.31 eV for the minority spin, which add in squares. In these sums the two spins have 0.17 and 0.35 states per eV and atom, with root-mean-square velocities of 9.40 and 2.65 × 10⁵ m/s. With one relaxation time, the current's spin polarisation is 72%, in favour of the majority spin.", "The remaining notes are on the crystal's structure and ground state.", "The crystal lies 30 meV per atom above another structure of this formula, one from our own calculations in space group R-3m."]}, "run_times": {"this_property": ["r²SCAN single point with band energies, 3 runs (4 atoms, 17×17×17 k-mesh, spin-polarised): from 10 s (bands at 320 k-points) to 14 s (bands at 163 k-points) on 16 vCPUs (AMD EPYC), summing to 37 s.", "BoltzTraP2, band interpolation and Boltzmann transport, 2 runs (4 atoms, 7 bands): 12 s (163 irreducible k-points) and 12 s (405 irreducible k-points) on 4 vCPUs (AMD EPYC).", "Together these used 11 vCPU-minutes."]}}